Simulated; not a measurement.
{"formula": "LaBiOTe2", "space_group": "P4/nmm", "property": "refractive index and optical absorption", "method": {"name": "r²SCAN with spin–orbit coupling, by independent particles, with the shift that would give HSE06's gap without the coupling, and without excitons, local fields or phonons", "program": "dft", "known_error": "In our tests it missed 15 measured gaps of compounds of Tl, Pb or Bi by 0.4 eV on average, mostly too low, and eight refractive indices were 4% too high."}, "notes": ["Each transition is smeared by 0.1 eV, which limits how well an onset is placed.", "Local fields would lower the index and the absorption most for light polarised perpendicular to its layers. In our tests on four layered semiconductors, that index less the one within the layers was 0.2 to 0.6 too high, so a large birefringence may be half the real one, and a small one many times too small or of the wrong sign. r²SCAN misplaces the f levels of La, so the transitions from or to them are unreliable.", "The remaining notes are on the crystal's structure and ground state.", "The ground state's two gaps alone don't show whether spin–orbit coupling has inverted the bands.", "Without spin–orbit coupling, the gap in r²SCAN+rVV10 of a compound of Pb, Bi or Po can be far wider than the real one, as it is in PbTe and Bi₂Te₃.", "With spin–orbit coupling a gap in r²SCAN+rVV10 is usually too narrow, unless the bands are inverted, so it needn't be nearer the real one than the gap without."], "caution": "Some of these results are doubtful; see the notes after them.", "values": {"refractive_index_at_long_wavelengths": 5.43, "electronic_permittivity": 31.4, "refractive_index_at_589_nm": 2.3, "refractive_index_at_589_nm_by_polarisation": {"across c": 1.63, "along c": 3.63}, "birefringence_at_long_wavelengths": 2.969, "birefringence_at_589_nm": 1.993, "abbe_number": null, "onset_of_direct_absorption_at_1_per_μm_eV": 0.45, "onset_above_band_gap_eV": 0.06, "onset_of_direct_absorption_at_10_per_μm_eV": 0.67, "direct_absorption_at_589_nm_per_μm": 45, "efficiency_of_an_ideal_solar_cell_0.5_μm_thick_by_direct_absorption_percent": 9.3}, "structure": {"origin_choice": 2, "cell": {"a": 4.283, "c": 15.827}, "sites": [["La", "2c", 0.25, 0.25, 0.0721], ["Bi", "2c", 0.25, 0.25, 0.6375], ["O", "2a", 0.75, 0.25, 0], ["Te", "2c", 0.25, 0.25, 0.4049], ["Te", "2c", 0.25, 0.25, 0.8173]], "relaxed_in": "r²SCAN+rVV10", "starting_structure": "a calculated one from the Alexandria database"}, "ground_state": {"method": "r²SCAN+rVV10", "program": "dft", "energy_above_hull_meV_per_atom": 66, "magnetic_order": "none"}, "notes_on_the_results": {"notes": ["Every transition is moved up by 0.14 eV, which without the coupling would make the least direct gap 0.93 eV, as in HSE06. The coupling narrows r²SCAN's least direct gap by 0.48 eV, to 0.30 eV, which the shift makes 0.45 eV. It narrows r²SCAN's band gap by 0.53 eV, and the same change turns the 0.92 eV in HSE06 into 0.39 eV.", "Some polarisation reaches 1 per μm at 0.45 eV, and at 0.66 eV all of them do, a spread of 0.21 eV. By axis, it is first reached at 0.45 eV across c and 0.66 eV along c.", "Up to 7 eV, the mean ε₂, smoothed by 0.1 eV, has peaks of 39 at 1.1 eV and 9.4 at 3.4 eV.", "Light of 589 nm lies above the direct gap, so the index there is the real part of a complex one, which we haven't tested and which can change fast with the wavelength. The mean index rises by 0.0961 from 656 to 486 nm, for an Abbe number of 13.5, which doesn't count, since the crystal absorbs at or near those wavelengths.", "The mean indices, the absorption, its onsets and the efficiency are from n and k averaged over the three principal polarisations, whose permittivities are the eigenvalues of the complex tensor. The electronic permittivity is the mean of those eigenvalues in the static limit, and so needn't be the mean index squared. At 589 nm the three polarisations have indices of 1.63, 1.63 and 3.63, and coefficients 4πk/λ of 60, 60 and 14 per μm. Where the polarisations differ much, a real film or powder can be far from their mean, depending on its grains' size and orientation. Strong transitions at lower photon energies push at least one polarisation's ε₁ near or below zero there. Local fields and those transitions' lifetimes would move and weaken that resonance, so the values at this wavelength are only rough.", "Sunlight (AM1.5G) offers 67.0 mA/cm² above the band gap of 0.39 eV, of which a film 500 nm thick on a mirror, with no reflection at its front, absorbs 66.8 by direct transitions. With only the radiative loss of a perfect absorber with that gap, a film's efficiency would be 9.3%.", "Without the coupling, by the same functional and shift, absorption would reach 1 per μm at 0.93 eV, which is 0.01 eV above its band gap of 0.92 eV; the spread between polarisations would be 0.11 eV; at 589 nm the absorption would be 56 per μm and the index 2.60; a film's efficiency would be 30.2%."]}, "run_times": {"this_property": ["r²SCAN single point, 2 runs (10 atoms): 8 s (32 k-points) and 24 s (144 k-points) on 4 vCPUs (AMD EPYC).", "r²SCAN single point with band energies, 4 runs (10 atoms, 72 k-points): from 17 s (bands at 35 k-points) to 35 s (bands at 62 k-points) on 4 vCPUs (AMD EPYC), summing to 96 s.", "HSE06 single point with band energies (10 atoms, 50 k-points, bands at 7 k-points): 27 s on 16 vCPUs (AMD EPYC).", "r²SCAN+SOC single point with band energies (10 atoms, 50 k-points, with a search for the band edges over many further k-points): 15 s on 16 vCPUs (AMD EPYC).", "r²SCAN+SOC ground state and band symmetries (10 atoms, 72 k-points): 51 s on 16 vCPUs (AMD EPYC).", "r²SCAN+SOC single point with independent-particle optics (10 atoms, 243 k-points, 6,561-point k-mesh for the optics, 280 bands): 12 min on 16 vCPUs (AMD EPYC).", "r²SCAN single point with independent-particle optics (10 atoms, 243 k-points, 6,561-point k-mesh for the optics, 140 bands): 84 s on 16 vCPUs (AMD EPYC).", "r²SCAN single point with independent-particle optics (10 atoms, 128 k-points, 140 bands, k·p interpolation between the k-points): 86 s on 4 vCPUs (AMD EPYC).", "Together these used 4.3 vCPU-hours."]}}